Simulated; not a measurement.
{"material": "amorphous SiO₂/largely crystalline HfO₂ with an oxide layer of 75% Zr and 25% Sr", "family": "dipole layers between amorphous silica and largely crystalline hafnia", "design": {"dopant": "Sr", "codopant": "Zr", "share": 75}, "added_cations_1e14_per_cm2": {"Sr": 1.81, "Zr": 5.44}, "method": "Learned potentials made this structure. NEP89 quenched the two films, and PET-MAD relaxed them, and then, with every mass set to 25 u, melted the middle of the stack at 5000 K, held it at 3200 K for 4.5 ps, cooled it to 1400 K in 9 ps and then to 100 K, and relaxed it. r²SCAN at 500 eV (PAW, Γ point, dipole correction) then relaxed it for up to 12 steps, towards 0.12 eV/Å. Atoms tagged 0 stayed where the potentials put them, and those tagged 2 moved as one body. The undoped stacks' and crystalline oxides' values were calculated beforehand in the DFT code, with the same PAW files. A threshold shift is the vacuum step of a blank, which is the same stack with a layer of HfO₂, less this stack's.", "check_against_measurements": "This method missed its check: for six elements, differences between mean shifts were 0.32 V off, where 0.25 was allowed and predicting no change gives 0.44. That supports a large change's direction, and not its size. The other quantities are unchecked. Measured with Sr alone, in other stacks: the most negative of five caps of unknown dose (Kirsch et al., Applied Physics Letters, 2008), whose shifts were 0.25 to 0.6 V in size (Sivasubramani et al., VLSI Symposium 2007). No measured shift was compared for Zr.", "limits": "There is no silicon channel, gate metal or fixed charge, and the layer was put at the interface by hand. The potentials have no explicit long-range electrostatics. PET-MAD's energies favour large dipoles more than r²SCAN's do, so it probably exaggerates differences between layers. The slab's free faces can set its gap. The melt's height is fixed by an assumed volume for each oxide, which the added thickness mostly repeats.", "note": "This is one small glass. Its step scatters from glass to glass by 0.6 to 1.2 V, depending on the layer, so only the mean of many is a prediction. A state's shares are as the DFT code divides it among the atoms, and another division would give other shares.", "zero_of_the_shifts": "The blank only adds HfO₂ to HfO₂, which should shift nothing, yet its vacuum step lies 0.26 ± 0.05 V from that of the stack with no layer, for an unknown cause. So the zero of these shifts is unsure by about that much, and those from the blank were mostly more negative than the measured ones.", "threshold_shift_of_all_cells_V": {"mean": -0.429, "standard_error": 0.064, "cells": 127, "mean_from_the_stack_with_no_layer": -0.161}, "r2SCAN": {"vacuum_step_hafnia_less_silica_eV": -1.464, "slab_gap_eV": 4.316, "highest_filled_state_shares": {"Si": 0.0, "O": 0.94, "Hf": 0.06, "Sr": 0.0, "Zr": 0.0}, "lowest_empty_state_shares": {"Si": 0.0, "O": 0.39, "Hf": 0.6, "Sr": 0.0, "Zr": 0.0}, "threshold_shift_V": -0.229, "largest_force_left_eV_per_angstrom": 0.113, "dopants": {"Sr": {"effective_coordination_number": 6.79, "oxygen_bond_angstrom": 2.695, "share_of_its_oxygens_on_Si": 0.67, "share_of_its_oxygens_on_Hf": 0.4}, "Zr": {"effective_coordination_number": 5.26, "oxygen_bond_angstrom": 2.064, "share_of_its_oxygens_on_Si": 0.46, "share_of_its_oxygens_on_Hf": 0.54}}, "Si_O_Si_bridges": 38, "oxygens_on_one_Si": 20, "O_O_bonds": 0}, "structure_from_the_learned_potentials": {"cell_angstrom": [10.5, 10.5, 29.0], "elements": "Si O O O O O Si O O O O O Si Si O Si O O O Si O O O Si O Si Si Si O O Si Si O Si Si Si O O O Si Si O Si O O Si O O O O O Si O Si O O O O Si O Si O Si O O O O O O O O O O O O O O O Hf Hf O O O O O Hf Hf Hf Hf O O O O O O O Hf O Hf Hf O Hf O Hf Hf O O O O O Hf O O O O O O Hf O O O Hf O O Hf Hf O Hf O O Hf O Hf Hf O Hf O O O O O O Hf Hf O Sr O O Zr Zr O O O O Zr O Zr O O Zr O O Sr Zr O O", "tags": "1101111100111111100001001000011101100010000010000010101010100010111001111112221212212121112122112122222122211121121221121211111222122122111222111111111111111111111111", "positions_angstrom": [[9.885, 0.399, 11.338], [8.611, 8.506, 13.603], [5.498, 1.942, 7.688], [8.674, 6.398, 11.575], [10.312, 9.323, 11.326], [3.682, 8.031, 9.935], [2.62, 6.936, 9.302], [4.085, 0.235, 18.194], [8.62, 5.064, 6.588], [3.021, 6.167, 7.894], [3.383, 6.812, 14.222], [8.267, 0.39, 11.632], [5.138, 8.453, 10.652], [6.756, 0.289, 12.21], [2.932, 1.568, 13.044], [6.581, 3.462, 12.125], [6.809, 10.342, 13.817], [2.45, 4.68, 5.685], [6.457, 4.384, 7.917], [3.416, 8.642, 6.149], [3.221, 0.674, 7.328], [8.29, 5.746, 9.117], [1.993, 8.897, 6.945], [6.089, 3.212, 6.865], [0.802, 6.033, 12.394], [8.752, 9.887, 7.21], [2.376, 6.126, 6.379], [6.188, 8.374, 7.7], [5.011, 3.895, 5.862], [3.784, 1.733, 9.818], [4.412, 3.996, 16.465], [4.579, 7.776, 13.517], [9.232, 0.253, 5.91], [8.721, 5.148, 10.556], [1.171, 5.023, 11.205], [0.744, 7.982, 7.471], [3.233, 3.182, 7.68], [9.786, 8.64, 7.382], [1.169, 7.651, 9.013], [7.53, 5.58, 7.704], [8.826, 3.444, 6.489], [0.48, 1.343, 7.528], [0.002, 1.269, 5.968], [3.533, 9.895, 5.118], [2.331, 5.716, 10.302], [3.462, 3.5, 6.081], [7.404, 2.807, 6.018], [4.726, 8.61, 7.082], [8.807, 0.345, 8.529], [3.287, 2.171, 5.174], [4.152, 3.061, 15.238], [3.953, 1.818, 8.229], [0.286, 1.136, 12.443], [2.821, 0.724, 5.721], [5.086, 4.016, 11.805], [9.991, 2.781, 5.561], [5.686, 9.88, 11.338], [9.069, 2.975, 8.031], [8.139, 9.661, 14.631], [6.768, 6.92, 7.282], [9.789, 1.638, 8.588], [0.836, 6.633, 6.541], [1.389, 1.347, 13.572], [7.237, 9.408, 7.036], [3.778, 9.193, 13.63], [10.235, 1.477, 10.125], [10.276, 4.611, 10.452], [3.229, 7.18, 5.468], [1.272, 0.677, 5.207], [7.705, 3.942, 11.044], [3.382, 5.277, 16.536], [6.124, 8.369, 9.345], [1.552, 10.41, 19.064], [8.966, 5.409, 20.293], [8.937, 1.873, 20.211], [10.101, 5.412, 23.832], [2.043, 5.418, 23.872], [7.612, 3.67, 22.064], [5.359, 0.214, 19.7], [0.896, 0.162, 23.452], [5.774, 4.987, 16.252], [10.138, 3.661, 21.875], [2.045, 8.911, 23.872], [6.889, 0.125, 18.194], [4.845, 5.424, 23.813], [10.266, 0.334, 19.808], [3.476, 8.916, 22.337], [10.346, 3.732, 19.708], [2.495, 1.87, 18.64], [9.175, 3.559, 18.14], [4.847, 1.923, 23.815], [0.892, 5.451, 19.922], [10.138, 7.164, 21.876], [4.886, 7.168, 21.855], [2.089, 1.207, 16.796], [3.808, 8.929, 20.133], [8.729, 5.419, 22.36], [6.337, 2.146, 19.591], [8.728, 1.92, 22.359], [0.896, 7.164, 23.454], [7.614, 7.171, 22.064], [6.136, 0.172, 23.447], [4.845, 8.921, 23.811], [4.768, 6.952, 16.31], [0.897, 3.663, 23.454], [2.358, 0.164, 22.054], [4.885, 3.667, 21.859], [6.366, 8.794, 19.876], [6.143, 7.516, 17.668], [3.661, 5.345, 20.142], [6.138, 3.67, 23.447], [3.775, 7.062, 18.248], [9.164, 8.998, 20.059], [7.285, 5.421, 23.876], [3.502, 8.653, 16.339], [2.36, 3.667, 22.057], [10.101, 8.92, 23.831], [9.895, 7.219, 16.149], [0.955, 2.028, 20.014], [2.047, 1.913, 23.871], [7.116, 3.856, 13.59], [6.138, 7.171, 23.444], [9.571, 0.642, 17.874], [0.842, 2.342, 14.707], [2.168, 5.698, 18.385], [7.611, 8.767, 18.188], [3.827, 1.928, 20.228], [3.477, 1.916, 22.34], [7.288, 1.923, 23.882], [7.61, 0.173, 22.065], [5.124, 3.777, 19.81], [7.285, 8.923, 23.877], [3.476, 5.419, 22.339], [7.484, 4.265, 15.449], [2.357, 7.166, 22.052], [8.728, 8.922, 22.358], [9.101, 7.339, 18.03], [6.155, 1.827, 12.103], [0.769, 9.056, 16.459], [4.884, 0.17, 21.858], [10.105, 1.913, 23.828], [10.136, 0.16, 21.872], [10.073, 7.023, 19.802], [5.184, 7.091, 19.731], [9.208, 0.336, 14.883], [4.223, 0.686, 15.371], [1.533, 10.416, 14.39], [1.643, 3.71, 18.299], [7.928, 2.006, 18.229], [0.303, 0.545, 16.143], [5.724, 7.597, 14.659], [4.339, 3.292, 17.939], [7.303, 2.588, 16.408], [8.901, 5.621, 15.504], [3.637, 2.686, 11.557], [6.201, 5.39, 19.584], [2.128, 8.524, 14.807], [1.967, 3.73, 11.796], [0.933, 6.154, 16.767], [2.749, 9.004, 18.339], [1.354, 7.649, 18.97], [5.116, 7.492, 11.991], [1.663, 4.745, 14.662], [9.931, 7.655, 12.429], [0.441, 7.522, 14.332], [8.079, 8.869, 16.094]]}, "structure_after_r2SCAN": {"cell_angstrom": [10.5, 10.5, 29.0], "elements": "Si O O O O O Si O O O O O Si Si O Si O O O Si O O O Si O Si Si Si O O Si Si O Si Si Si O O O Si Si O Si O O Si O O O O O Si O Si O O O O Si O Si O Si O O O O O O O O O O O O O O O Hf Hf O O O O O Hf Hf Hf Hf O O O O O O O Hf O Hf Hf O Hf O Hf Hf O O O O O Hf O O O O O O Hf O O O Hf O O Hf Hf O Hf O O Hf O Hf Hf O Hf O O O O O O Hf Hf O Sr O O Zr Zr O O O O Zr O Zr O O Zr O O Sr Zr O O", "tags": "1101111100111111100001001000011101100010000010000010101010100010111001111112221212212121112122112122222122211121121221121211111222122122111222111111111111111111111111", "positions_angstrom": [[9.891, 0.485, 11.311], [8.566, 8.647, 13.466], [5.498, 1.942, 7.688], [8.683, 6.428, 11.546], [10.313, 9.414, 11.266], [3.689, 8.127, 9.872], [2.647, 6.99, 9.283], [4.141, 0.48, 18.015], [8.62, 5.064, 6.588], [3.021, 6.167, 7.894], [3.407, 6.989, 14.123], [8.27, 0.505, 11.569], [5.145, 8.549, 10.593], [6.752, 0.408, 12.121], [2.984, 1.705, 12.971], [6.619, 3.563, 12.024], [6.802, 10.508, 13.737], [2.45, 4.68, 5.685], [6.457, 4.384, 7.917], [3.416, 8.642, 6.149], [3.221, 0.674, 7.328], [8.31, 5.793, 9.089], [1.993, 8.897, 6.945], [6.089, 3.212, 6.865], [0.804, 6.118, 12.369], [8.752, 9.887, 7.21], [2.376, 6.126, 6.379], [6.188, 8.374, 7.7], [5.011, 3.895, 5.862], [3.797, 1.751, 9.818], [4.47, 4.225, 16.301], [4.594, 7.936, 13.412], [9.232, 0.253, 5.91], [8.769, 5.195, 10.513], [1.203, 5.116, 11.183], [0.744, 7.982, 7.471], [3.233, 3.182, 7.68], [9.786, 8.64, 7.382], [1.172, 7.659, 9.012], [7.53, 5.58, 7.704], [8.826, 3.444, 6.489], [0.48, 1.343, 7.528], [0.002, 1.269, 5.968], [3.533, 9.895, 5.118], [2.404, 5.8, 10.327], [3.462, 3.5, 6.081], [7.404, 2.807, 6.018], [4.726, 8.61, 7.082], [8.807, 0.345, 8.529], [3.287, 2.171, 5.174], [4.156, 3.292, 15.081], [3.953, 1.818, 8.229], [0.306, 1.236, 12.39], [2.821, 0.724, 5.721], [5.147, 4.154, 11.67], [9.991, 2.781, 5.561], [5.699, 9.989, 11.25], [9.069, 2.975, 8.031], [8.152, 9.82, 14.503], [6.768, 6.92, 7.282], [9.789, 1.638, 8.588], [0.836, 6.633, 6.541], [1.433, 1.506, 13.473], [7.237, 9.408, 7.036], [3.784, 9.35, 13.466], [10.255, 1.542, 10.104], [10.337, 4.705, 10.385], [3.229, 7.18, 5.468], [1.272, 0.677, 5.207], [7.785, 3.954, 10.96], [3.452, 5.507, 16.415], [6.154, 8.404, 9.328], [1.611, 10.642, 18.944], [9.038, 5.65, 20.112], [8.998, 2.122, 20.039], [10.178, 5.67, 23.661], [2.121, 5.676, 23.7], [7.689, 3.928, 21.892], [5.404, 0.464, 19.525], [0.973, 0.42, 23.281], [5.835, 5.202, 16.079], [10.215, 3.92, 21.704], [2.122, 9.169, 23.7], [6.917, 0.367, 18.031], [4.922, 5.682, 23.642], [10.323, 0.578, 19.648], [3.553, 9.174, 22.166], [10.403, 3.978, 19.53], [2.543, 2.11, 18.485], [9.251, 3.769, 17.943], [4.924, 2.181, 23.644], [0.955, 5.691, 19.771], [10.215, 7.422, 21.704], [4.964, 7.426, 21.684], [2.102, 1.398, 16.672], [3.865, 9.185, 19.962], [8.806, 5.678, 22.188], [6.398, 2.404, 19.43], [8.805, 2.178, 22.188], [0.973, 7.422, 23.283], [7.691, 7.43, 21.893], [6.214, 0.43, 23.276], [4.923, 9.179, 23.64], [4.839, 7.173, 16.198], [0.974, 3.921, 23.283], [2.435, 0.422, 21.882], [4.963, 3.925, 21.688], [6.428, 9.05, 19.728], [6.206, 7.76, 17.538], [3.724, 5.593, 19.972], [6.215, 3.929, 23.275], [3.829, 7.319, 18.1], [9.221, 9.244, 19.902], [7.363, 5.679, 23.705], [3.566, 8.887, 16.19], [2.437, 3.925, 21.886], [10.178, 9.178, 23.66], [9.939, 7.402, 16.019], [1.006, 2.271, 19.845], [2.124, 2.171, 23.7], [7.143, 3.972, 13.488], [6.215, 7.429, 23.272], [9.589, 0.824, 17.722], [0.86, 2.509, 14.588], [2.238, 5.942, 18.252], [7.681, 9.02, 18.057], [3.892, 2.173, 20.054], [3.554, 2.174, 22.168], [7.365, 2.181, 23.71], [7.687, 0.431, 21.894], [5.188, 4.031, 19.64], [7.362, 9.181, 23.706], [3.553, 5.677, 22.168], [7.549, 4.461, 15.313], [2.434, 7.425, 21.881], [8.805, 9.18, 22.187], [9.154, 7.568, 17.884], [6.149, 1.944, 12.013], [0.828, 9.242, 16.352], [4.962, 0.428, 21.687], [10.182, 2.171, 23.657], [10.213, 0.418, 21.701], [10.142, 7.268, 19.642], [5.249, 7.351, 19.57], [9.252, 0.475, 14.717], [4.298, 0.889, 15.253], [1.589, 10.594, 14.302], [1.703, 3.954, 18.147], [7.979, 2.23, 18.08], [0.325, 0.721, 16.007], [5.754, 7.819, 14.542], [4.412, 3.519, 17.773], [7.341, 2.791, 16.258], [8.998, 5.791, 15.322], [3.684, 2.822, 11.495], [6.254, 5.643, 19.414], [2.169, 8.701, 14.684], [1.98, 3.816, 11.78], [1.0, 6.375, 16.611], [2.789, 9.252, 18.166], [1.413, 7.882, 18.808], [5.142, 7.587, 11.912], [1.698, 4.894, 14.571], [9.915, 7.75, 12.352], [0.45, 7.759, 14.2], [8.101, 9.067, 15.971]]}, "run_times": ["melt and quench of 2 cells with the learned potential PET-MAD, 64 runs (166 atoms): 2,000 to 5,212 s each on 4 vCPUs (AMD EPYC, Intel Xeon).", "r²SCAN relaxation, 128 runs (166 atoms): 101 to 847 s each on 16 vCPUs (AMD EPYC, Intel Xeon).", "HSE06 single point, 4 runs (166 atoms): 490 to 643 s each on 16 vCPUs (AMD EPYC)."]}